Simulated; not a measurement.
{"material": "amorphous SiO₂/largely crystalline HfO₂ with an oxide layer of 75% Zr and 25% Mg", "family": "dipole layers between amorphous silica and largely crystalline hafnia", "design": {"dopant": "Mg", "codopant": "Zr", "share": 75}, "added_cations_1e14_per_cm2": {"Mg": 1.81, "Zr": 5.44}, "method": "Learned potentials made this structure. NEP89 quenched the two films, and PET-MAD relaxed them, and then, with every mass set to 25 u, melted the middle of the stack at 5000 K, held it at 3200 K for 4.5 ps, cooled it to 1400 K in 9 ps and then to 100 K, and relaxed it. r²SCAN at 500 eV (PAW, Γ point, dipole correction) then relaxed it for up to 12 steps, towards 0.12 eV/Å. Atoms tagged 0 stayed where the potentials put them, and those tagged 2 moved as one body. The undoped stacks' and crystalline oxides' values were calculated beforehand in the DFT code, with the same PAW files. A threshold shift is the vacuum step of a blank, which is the same stack with a layer of HfO₂, less this stack's.", "check_against_measurements": "This method missed its check: for six elements, differences between mean shifts were 0.32 V off, where 0.25 was allowed and predicting no change gives 0.44. That supports a large change's direction, and not its size. The other quantities are unchecked. No measured shift was compared for Zr.", "limits": "There is no silicon channel, gate metal or fixed charge, and the layer was put at the interface by hand. The potentials have no explicit long-range electrostatics. PET-MAD's energies favour large dipoles more than r²SCAN's do, so it probably exaggerates differences between layers. The slab's free faces can set its gap. The melt's height is fixed by an assumed volume for each oxide, which the added thickness mostly repeats.", "note": "This is one small glass. Its step scatters from glass to glass by 0.6 to 1.2 V, depending on the layer, so only the mean of many is a prediction. A state's shares are as the DFT code divides it among the atoms, and another division would give other shares.", "zero_of_the_shifts": "The blank only adds HfO₂ to HfO₂, which should shift nothing, yet its vacuum step lies 0.26 ± 0.05 V from that of the stack with no layer, for an unknown cause. So the zero of these shifts is unsure by about that much, and those from the blank were mostly more negative than the measured ones. This layer's mean shift is negative from the blank and positive from the stack with no layer, so the calculation doesn't show which way it moves a threshold.", "threshold_shift_of_all_cells_V": {"mean": -0.092, "standard_error": 0.061, "cells": 128, "mean_from_the_stack_with_no_layer": 0.173}, "r2SCAN": {"vacuum_step_hafnia_less_silica_eV": -1.617, "slab_gap_eV": 3.882, "highest_filled_state_shares": {"O": 0.95, "Si": 0.04, "Hf": 0.0, "Mg": 0.01, "Zr": 0.0}, "lowest_empty_state_shares": {"O": 0.41, "Si": 0.0, "Hf": 0.56, "Mg": 0.0, "Zr": 0.03}, "threshold_shift_V": -0.06, "largest_force_left_eV_per_angstrom": 0.071, "dopants": {"Mg": {"effective_coordination_number": 4.06, "oxygen_bond_angstrom": 2.021, "share_of_its_oxygens_on_Si": 0.44, "share_of_its_oxygens_on_Hf": 0.56}, "Zr": {"effective_coordination_number": 4.7, "oxygen_bond_angstrom": 2.03, "share_of_its_oxygens_on_Si": 0.42, "share_of_its_oxygens_on_Hf": 0.54}}, "Si_O_Si_bridges": 41, "oxygens_on_one_Si": 14, "O_O_bonds": 0}, "structure_from_the_learned_potentials": {"cell_angstrom": [10.5, 10.5, 29.0], "elements": "O O O O Si O O Si Si Si O O Si O O O O Si Si O O O O O Si Si O Si O O O O O Si Si Si O Si Si Si Si O O O O O O Si O O O O O O O O O O Si Si Si O O Si O O Si O O O Si O O O Hf O O Hf O O O Hf O O Hf O Hf Hf O O O O Hf Hf Hf O O O Hf Hf O O O O O O O Hf Hf Hf Hf O O Hf Hf O O O O Hf O O Hf Hf O Hf O Hf O O O Hf O O O O O O Hf O O O O O O Mg O Zr O O O O Zr Zr O Mg O Zr Zr O O O Zr O O O", "tags": "0100101111100111011011101001101010000000011100100110101000010000011011102121121212222122211211122112222222111111122211111211211212121212222212111111111111111111111111", "positions_angstrom": [[6.782, 2.084, 7.504], [7.354, 8.093, 10.605], [2.41, 1.189, 8.301], [6.141, 0.869, 5.264], [0.044, 6.788, 11.746], [6.708, 7.78, 6.533], [4.08, 3.259, 14.691], [9.565, 2.376, 11.163], [10.14, 4.937, 9.746], [4.722, 6.398, 11.606], [6.426, 3.947, 13.848], [4.824, 8.987, 5.385], [7.979, 6.825, 6.951], [4.99, 2.55, 12.113], [4.734, 5.957, 10.05], [9.898, 7.967, 10.702], [10.348, 5.186, 8.186], [2.387, 0.395, 9.742], [8.58, 7.35, 9.872], [9.706, 1.882, 7.907], [10.471, 2.092, 12.508], [2.485, 4.228, 19.746], [8.712, 5.726, 10.089], [5.014, 4.557, 7.701], [4.747, 2.112, 10.558], [10.426, 5.354, 6.571], [1.465, 5.712, 6.119], [10.012, 1.066, 13.67], [2.282, 9.307, 9.245], [2.702, 5.34, 8.396], [10.266, 3.386, 10.105], [10.083, 3.88, 6.014], [8.332, 3.263, 11.76], [9.359, 0.531, 8.741], [7.016, 2.098, 5.891], [4.957, 0.007, 5.992], [5.346, 5.989, 5.443], [6.513, 0.741, 8.361], [1.21, 9.049, 8.024], [5.143, 7.518, 6.052], [9.977, 2.309, 6.36], [4.863, 8.051, 11.565], [6.322, 6.283, 12.235], [8.453, 0.796, 13.401], [9.336, 6.486, 6.075], [7.905, 10.429, 8.38], [3.701, 0.88, 10.533], [2.366, 6.455, 7.27], [0.948, 1.643, 6.025], [1.229, 7.648, 12.429], [6.033, 1.394, 9.795], [7.331, 5.355, 7.14], [3.56, 5.864, 12.528], [8.602, 1.874, 5.551], [4.146, 3.443, 9.801], [1.222, 7.476, 7.815], [6.362, 3.542, 5.491], [3.753, 7.246, 6.916], [2.174, 0.802, 6.705], [3.102, 3.986, 15.751], [5.979, 4.816, 6.421], [10.334, 9.829, 8.3], [5.356, 10.391, 7.59], [4.13, 4.898, 9.018], [1.809, 9.721, 6.677], [0.692, 5.687, 10.741], [5.318, 2.784, 13.714], [3.577, 0.885, 5.885], [9.167, 1.041, 10.296], [5.84, 1.354, 14.284], [6.451, 7.942, 11.942], [8.545, 7.534, 8.27], [7.63, 5.556, 21.909], [9.38, 4.215, 19.908], [2.378, 6.676, 22.206], [3.597, 4.134, 17.363], [9.241, 6.388, 16.413], [9.38, 1.424, 22.207], [4.093, 9.496, 17.965], [7.628, 8.083, 21.717], [9.395, 9.458, 20.028], [4.128, 4.092, 23.306], [4.12, 2.835, 21.723], [5.879, 8.048, 23.669], [2.378, 1.427, 22.207], [10.157, 1.352, 15.296], [5.88, 6.674, 22.201], [4.128, 9.341, 23.304], [2.381, 5.242, 23.736], [9.381, 1.688, 20.043], [6.057, 7.011, 16.263], [0.625, 8.082, 21.72], [10.248, 3.189, 16.185], [2.318, 0.36, 18.152], [4.182, 2.968, 19.473], [5.882, 5.24, 23.729], [0.627, 2.833, 21.725], [5.844, 1.683, 20.007], [5.813, 0.306, 18.281], [5.88, 1.425, 22.206], [9.379, 2.797, 23.677], [2.376, 8.049, 23.675], [5.879, 10.489, 23.732], [2.38, 10.491, 23.733], [4.128, 0.31, 21.914], [7.628, 2.832, 21.722], [7.596, 6.593, 18.315], [0.599, 8.272, 19.613], [9.474, 5.611, 18.296], [0.637, 3.039, 19.602], [4.09, 8.23, 19.638], [2.85, 5.58, 15.437], [5.914, 4.083, 19.087], [0.628, 9.338, 23.304], [7.629, 9.337, 23.302], [9.38, 10.487, 23.734], [1.652, 3.286, 15.676], [2.212, 10.376, 16.241], [0.342, 9.536, 17.846], [7.712, 3.039, 19.386], [0.491, 1.649, 18.028], [7.63, 0.308, 21.915], [2.354, 5.621, 18.317], [7.59, 8.1, 19.696], [9.378, 8.046, 23.672], [7.917, 7.764, 16.476], [8.646, 3.738, 17.59], [7.63, 4.091, 23.302], [5.766, 6.942, 20.057], [9.378, 5.24, 23.731], [0.669, 4.342, 17.905], [0.63, 4.089, 23.309], [2.332, 1.706, 19.963], [5.878, 2.8, 23.674], [3.865, 8.235, 14.489], [0.63, 0.306, 21.914], [0.631, 5.555, 21.916], [2.378, 2.799, 23.679], [9.381, 6.674, 22.202], [4.12, 8.085, 21.72], [9.407, 6.929, 20.043], [4.128, 5.558, 21.914], [7.585, 1.348, 18.096], [2.434, 6.913, 20.06], [6.015, 9.81, 16.265], [5.757, 5.848, 18.177], [1.152, 7.812, 15.192], [9.326, 0.264, 18.542], [5.907, 9.434, 19.72], [6.846, 8.838, 13.195], [2.29, 9.45, 19.655], [9.419, 6.217, 12.735], [8.165, 4.594, 13.184], [4.583, 8.344, 16.283], [0.712, 6.826, 18.203], [0.708, 9.488, 11.736], [1.152, 0.502, 10.712], [7.101, 10.352, 14.433], [2.52, 6.928, 13.975], [9.308, 3.95, 14.656], [3.992, 6.927, 17.966], [0.382, 10.184, 13.561], [0.517, 9.541, 15.589], [7.916, 9.183, 17.999], [4.134, 1.495, 18.068], [8.757, 9.311, 15.453]]}, "structure_after_r2SCAN": {"cell_angstrom": [10.5, 10.5, 29.0], "elements": "O O O O Si O O Si Si Si O O Si O O O O Si Si O O O O O Si Si O Si O O O O O Si Si Si O Si Si Si Si O O O O O O Si O O O O O O O O O O Si Si Si O O Si O O Si O O O Si O O O Hf O O Hf O O O Hf O O Hf O Hf Hf O O O O Hf Hf Hf O O O Hf Hf O O O O O O O Hf Hf Hf Hf O O Hf Hf O O O O Hf O O Hf Hf O Hf O Hf O O O Hf O O O O O O Hf O O O O O O Mg O Zr O O O O Zr Zr O Mg O Zr Zr O O O Zr O O O", "tags": "0100101111100111011011101001101010000000011100100110101000010000011011102121121212222122211211122112222222111111122211111211211212121212222212111111111111111111111111", "positions_angstrom": [[6.782, 2.084, 7.504], [7.355, 8.068, 10.617], [2.41, 1.189, 8.301], [6.141, 0.869, 5.264], [0.034, 6.783, 11.686], [6.708, 7.78, 6.533], [4.089, 3.304, 14.533], [9.545, 2.377, 11.109], [10.119, 4.915, 9.728], [4.722, 6.34, 11.606], [6.488, 3.94, 13.857], [4.824, 8.987, 5.385], [7.979, 6.825, 6.951], [5.061, 2.583, 12.058], [4.751, 5.95, 10.039], [9.908, 7.955, 10.637], [10.348, 5.186, 8.186], [2.389, 0.418, 9.735], [8.568, 7.334, 9.858], [9.706, 1.882, 7.907], [10.47, 2.108, 12.435], [2.375, 4.162, 19.432], [8.697, 5.712, 10.087], [5.014, 4.557, 7.701], [4.75, 2.118, 10.531], [10.426, 5.354, 6.571], [1.465, 5.712, 6.119], [9.968, 0.99, 13.476], [2.262, 9.312, 9.27], [2.702, 5.34, 8.396], [10.26, 3.367, 10.053], [10.083, 3.88, 6.014], [8.31, 3.277, 11.679], [9.359, 0.531, 8.741], [7.016, 2.098, 5.891], [4.957, 0.007, 5.992], [5.346, 5.989, 5.443], [6.513, 0.741, 8.361], [1.21, 9.049, 8.024], [5.143, 7.518, 6.052], [9.977, 2.309, 6.36], [4.859, 7.992, 11.573], [6.327, 6.223, 12.214], [8.419, 0.732, 13.129], [9.336, 6.486, 6.075], [7.905, 10.429, 8.38], [3.691, 0.894, 10.551], [2.366, 6.455, 7.27], [0.948, 1.643, 6.025], [1.26, 7.618, 12.316], [6.025, 1.383, 9.786], [7.331, 5.355, 7.14], [3.569, 5.754, 12.508], [8.602, 1.874, 5.551], [4.129, 3.437, 9.784], [1.222, 7.476, 7.815], [6.362, 3.542, 5.491], [3.753, 7.246, 6.916], [2.174, 0.802, 6.705], [3.062, 3.868, 15.621], [5.979, 4.816, 6.421], [10.334, 9.829, 8.3], [5.356, 10.391, 7.59], [4.13, 4.898, 9.018], [1.809, 9.721, 6.677], [0.676, 5.65, 10.724], [5.369, 2.8, 13.649], [3.577, 0.885, 5.885], [9.141, 1.029, 10.284], [5.857, 1.375, 14.248], [6.443, 7.881, 11.938], [8.545, 7.534, 8.27], [7.538, 5.467, 21.581], [9.3, 4.15, 19.592], [2.286, 6.586, 21.878], [3.618, 4.02, 17.197], [9.13, 6.32, 16.07], [9.288, 1.335, 21.879], [3.986, 9.442, 17.679], [7.536, 7.993, 21.389], [9.323, 9.385, 19.738], [4.036, 4.003, 22.978], [4.028, 2.746, 21.395], [5.786, 7.959, 23.341], [2.286, 1.337, 21.879], [10.059, 1.23, 15.104], [5.788, 6.585, 21.873], [4.035, 9.252, 22.976], [2.289, 5.152, 23.408], [9.277, 1.605, 19.729], [5.967, 6.937, 15.938], [0.533, 7.993, 21.392], [10.258, 3.05, 15.992], [2.239, 0.285, 17.878], [4.096, 2.916, 19.144], [5.789, 5.151, 23.401], [0.534, 2.743, 21.397], [5.748, 1.592, 19.688], [5.707, 0.25, 17.989], [5.787, 1.335, 21.878], [9.287, 2.708, 23.349], [2.284, 7.959, 23.347], [5.786, 10.399, 23.404], [2.287, 10.401, 23.405], [4.036, 0.22, 21.586], [7.536, 2.743, 21.394], [7.504, 6.494, 17.981], [0.514, 8.2, 19.302], [9.383, 5.544, 17.961], [0.56, 2.986, 19.303], [4.006, 8.152, 19.329], [2.64, 5.465, 15.463], [5.862, 3.996, 18.808], [0.536, 9.248, 22.976], [7.537, 9.247, 22.974], [9.287, 10.398, 23.406], [1.689, 3.045, 15.522], [2.149, 10.343, 15.954], [0.308, 9.492, 17.583], [7.644, 2.951, 19.067], [0.387, 1.599, 17.736], [7.537, 0.218, 21.587], [2.268, 5.575, 17.98], [7.5, 7.993, 19.373], [9.286, 7.956, 23.344], [7.818, 7.693, 16.157], [8.587, 3.642, 17.288], [7.538, 4.001, 22.974], [5.681, 6.847, 19.734], [9.286, 5.15, 23.403], [0.595, 4.285, 17.593], [0.537, 4.0, 22.981], [2.24, 1.627, 19.64], [5.786, 2.71, 23.346], [3.723, 8.116, 14.273], [0.537, 0.216, 21.586], [0.539, 5.465, 21.588], [2.285, 2.71, 23.351], [9.289, 6.584, 21.874], [4.028, 7.995, 21.392], [9.317, 6.845, 19.71], [4.036, 5.469, 21.586], [7.497, 1.244, 17.776], [2.35, 6.826, 19.725], [5.972, 9.717, 16.038], [5.68, 5.737, 17.867], [1.074, 7.711, 15.075], [9.234, 0.174, 18.243], [5.831, 9.338, 19.382], [6.83, 8.726, 13.229], [2.213, 9.364, 19.379], [9.424, 6.264, 12.708], [8.185, 4.602, 13.107], [4.515, 8.279, 16.02], [0.618, 6.762, 17.882], [0.761, 9.429, 11.552], [1.126, 0.547, 10.66], [7.125, 10.367, 14.303], [2.394, 6.781, 13.883], [9.41, 3.89, 14.448], [3.929, 6.865, 17.654], [0.323, 10.105, 13.344], [0.468, 9.481, 15.361], [7.892, 9.056, 17.708], [4.042, 1.432, 17.754], [8.736, 9.309, 15.275]]}, "run_times": ["melt and quench of 2 cells with the learned potential PET-MAD, 64 runs (166 atoms): 2,265 to 5,915 s each on 4 vCPUs (AMD EPYC, Intel Xeon).", "r²SCAN relaxation, 128 runs (166 atoms): 116 to 1,186 s each on 16 vCPUs (AMD EPYC, Intel Xeon).", "HSE06 single point, 4 runs (166 atoms): 663 to 795 s each on 16 vCPUs (AMD EPYC, Intel Xeon)."]}